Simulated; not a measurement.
{"step": "cyclo[CCH(O)CHCHCHCH]* → cyclo[CCCH(O)CHCHCH]* + H*", "face": "Ru(10-11)", "about": "Part of a network of reactions for the thermal atomic layer deposition of Ru on itself. The slab was cut from the crystal at rev-vdW-DF2's lattice (a = 2.711, c = 4.276 Å), and is 6.5 Å thick, with its lowest 50% of atoms held. In rev-vdW-DF2 its surface energy is 10% above that of the lowest face that was tried, (0001). In rev-vdW-DF2's tests of this slab with Cl, CO and an adatom, a finer k-mesh than the energies' moved an energy of adsorption by up to 0.02 eV (1.0%), a wider cell (where the site was the same) by 0.008 eV (0.4%), and more held layers by 0.09 eV (4.8%), where the percentages are of those energies' mean size.", "method": "Plane-wave PAW DFT in our DFT code. rev-vdW-DF2 made the structures and vibrations, from starts that learned potentials proposed, and r²SCAN+rVV10, optB88-vdW and RPBE are single points on those structures. optB88-vdW is close kin to rev-vdW-DF2, so their agreement shows little, and RPBE has no dispersion, so it binds large fragments too weakly. A star marks what is adsorbed. Each fragment is alone in its cell on a clean face, where a film that grows is crowded and rough. Energies are electronic, with no zero-point energy unless they say so. The slab is Ru56, with its lowest 28 atoms held, in a cell of 0.93 nm² by 22.5 Å, with a dipole correction. Its k-mesh is 2×2 shifted for structures and 3×3 for energies, which are extrapolated from a Gaussian smearing of 0.2 eV. Each energy had a search for lower electronic states. rev-vdW-DF2's also tested for a magnet, and the other methods have spin only where it found one. Wavenumbers are with the slab held still, so by the reduced mass the stretch of a bond to one of its atoms is too low, by up to about half where that atom is much the lighter. Reactants and products are each at their lowest found, and apart, from runs that aren't among those timed here. Atoms count as bonded within 1.22 times the sum of their covalent radii plus 0.1 Å, and hollows of different stacking aren't told apart.", "search": "The learned potential PET-MAD began 18 scans and 40 guesses with the bonds half made, and refined the lowest, which it also tried at 24 other places. Another learned potential climbed from 32 copies of the lowest tops. DFT tried 2 of the lowest paths, and a lower one may exist. Moves between sites and conformers are taken to be faster than the step. One calculator jumped between all these structures, which is the likely cause of any warning on its trajectory's energy.", "known_errors": ["Against 15 barriers of small molecules on Ru, Rh, Ir and NiAl, derived from measurements (three are those of functionals that match molecular beams, one of them RPBE), the mean absolute error was 0.41 eV (46% of the mean size) in rev-vdW-DF2, 0.50 (55%) in r²SCAN+rVV10, 0.35 (39%) in optB88-vdW and 0.16 (18%) in RPBE. On average rev-vdW-DF2 put the 7 from the gas 0.56 eV (77%) too low, the 5 splittings on the surface 0.29 eV (31%) too low and the 3 recombinations 0.28 eV (22%) too high. In rev-vdW-DF2, 29 differences between them of over 0.2 eV (0.87 on average) were 58% off, and 86% had the right sign. So rev-vdW-DF2 missed our pass mark (0.2 eV and 25%, with differences under 50% off and 85% right in sign). RPBE met it. Trends between faces are barely tested. No measured case had a halogen, a precursor or a large ligand, or was on Mo or a silicide.", "A random 162 steps were searched again on PET-MAD alone, about three times as hard and from another seed. In rev-vdW-DF2 its top was over 0.1 eV lower (about 14% of a typical barrier) in 24, and that much higher in 11. Only 10 of the lower ones were converged saddles that lead to the products, and those were at most 0.5 eV lower.", "As a test of the program alone, VASP made r²SCAN+rVV10 single points on the same structures for 1099 steps of smaller fragments without spin. Its barriers differed from our DFT code's by a mean 0.004 eV (0.6% of their mean size), and by at most 0.03."], "outcome": "The top is a saddle that was converged on DFT's forces, with a negative curvature along its mode. DFT relaxations from its two sides gave the structures before and after it. Those could stop at 0.05 eV/Å, so either may be a shelf and no true minimum.", "top_above_the_reactants_eV": {"rev-vdW-DF2": 0.49, "r²SCAN+rVV10": 0.5, "optB88-vdW": 0.56, "RPBE": 0.54, "range": "0.07 eV, 13% of their mean size (0.07 eV without RPBE)"}, "reaction_energy_eV": {"rev-vdW-DF2": -0.05, "r²SCAN+rVV10": -0.09, "optB88-vdW": 0.02, "RPBE": 0.0, "range": "0.11 eV, of values near zero (0.11 eV without RPBE)", "signs": "too near zero to tell"}, "rates": {"about": "By transition-state theory, at kT/h over the highest in free energy of the top and the two sides, with no tunnelling, diffusion or count of equivalent paths. Where two fragments meet, a constant is per site, and is to be multiplied by both coverages. The adsorbate's atoms vibrate harmonically on a rigid slab, with imaginary modes and those under 50 cm⁻¹ raised to that, which understates the entropy of what is loosely bound.", "°C": [200, 300, 400], "forward": {"rev-vdW-DF2_zero_point_change_to_the_top_eV": -0.15, "rev-vdW-DF2_prefactor_over_the_top_at_300_°C_per_s": "8.0e+12", "log10_rate_constant_per_s": {"rev-vdW-DF2": [9.2, 9.9, 10.4], "r²SCAN+rVV10": [9.0, 9.8, 10.3], "optB88-vdW": [8.4, 9.3, 9.9], "RPBE": [8.6, 9.4, 10.0], "range": [0.8, 0.6, 0.5], "range_without_RPBE": [0.8, 0.6, 0.5]}}, "backward": {"rev-vdW-DF2_zero_point_change_to_the_top_eV": -0.03, "rev-vdW-DF2_prefactor_over_the_top_at_300_°C_per_s": "9.2e+12", "log10_rate_constant_per_s": {"rev-vdW-DF2": [7.5, 8.5, 9.2], "r²SCAN+rVV10": [6.9, 8.0, 8.8], "optB88-vdW": [7.4, 8.4, 9.1], "RPBE": [7.4, 8.4, 9.1], "range": [0.6, 0.5, 0.4], "range_without_RPBE": [0.6, 0.5, 0.4]}}}, "in_rev-vdW-DF2": {"apart": {"cyclo[CCH(O)CHCHCHCH]*": "O to 2 Ru; C to 2 Ru (×2); C to 1 Ru (×3)", "H*": "H to 3 Ru", "cyclo[CCCH(O)CHCHCH]*": "O to 2 Ru; C to 2 Ru (×2); C to 1 Ru (×3)"}, "along_the_path": {"before": {"eV_against_the_top_on_the_structures_mesh": -0.48, "parting_C5–H6_Å": 1.12, "bonded": "O to 2 Ru; C to 2 Ru (×2); C to 1 Ru (×3)"}, "top": {"eV_against_the_top_on_the_structures_mesh": 0.0, "parting_C5–H6_Å": 1.58, "bonded": "O to 2 Ru; C to 2 Ru (×2); H to 1 Ru; C to 1 Ru (×3)"}, "after": {"eV_against_the_top_on_the_structures_mesh": -0.44, "parting_C5–H6_Å": 3.22, "bonded": "O to 2 Ru; C to 2 Ru (×2); H to 2 Ru; C to 1 Ru (×3)"}}, "at_the_top": {"bonds_to_the_slab_Å": {"O1–Ru(s)": [2.05, 2.16], "C4–Ru(s)": [2.06, 2.12], "C5–Ru(s)": [2.17, 2.19], "H6–Ru(s)": [1.74], "C7–Ru(s)": [2.16], "C9–Ru(s)": [2.46], "C11–Ru(s)": [2.25]}, "own_bonds_Å": {"O1–C2": 1.45, "C2–C4": 1.53, "C4–C5": 1.44, "C5–C7": 1.47, "C7–C9": 1.45, "C2–C11": 1.54, "C9–C11": 1.43}, "bader_charge_e": -1.25, "bader_charges_e": {"O1": -0.96, "C2": 0.48, "C4": -0.29, "C5": -0.25, "C7": -0.12, "C9": -0.11, "C11": -0.13}, "work_function_eV": {"clean": 5.2, "with_it": 4.5}, "d_band_centre_of_the_bonded_atoms_when_clean_eV": -1.38, "largest_move_of_a_slab_atom_Å": 0.17, "wavenumbers_cm-1": "929i 155 195 236 253 357 395 441 455 471 511 542 584 604 669 733 779 802 850 888 909 934 952 1040 1107 1197 1223 1232 1279 1317 1374 1524 2854 3020 3040 3078", "structure_Å": "O1 0.00 0.00 1.50; C2 0.53 -1.20 2.13; H3 0.17 -1.17 3.18; C4 0.06 -2.46 1.40; C5 0.93 -3.61 1.39; H6 -0.03 -4.85 1.23; C7 2.28 -3.59 1.98; H8 2.62 -4.45 2.57; C9 2.86 -2.29 2.22; H10 3.82 -2.24 2.73; C11 2.07 -1.09 2.10; H12 2.45 -0.22 2.64; Ru(s) 0.93 0.32 -0.30; Ru(s) -1.66 0.28 0.14; Ru(s) 0.96 -2.42 -0.45; Ru(s) -1.64 -2.45 0.14; Ru(s) 0.96 -5.11 -0.18; Ru(s) 3.26 -3.77 0.06; Ru(s) 3.17 -1.03 0.13"}}, "run_times": ["a search for a fragment's poses with the learned potential PET-MAD (68 atoms): 511 s on 16 vCPUs (AMD EPYC).", "a search for a step's saddles with the learned potential PET-MAD (68 atoms): 563 s on 16 vCPUs (AMD EPYC).", "rev-vdW-DF2 search for a saddle and its ends in our DFT code, with the learned potential PET-MAD choosing the steps (68 atoms): 382 s on 16 vCPUs (AMD EPYC).", "rev-vdW-DF2 relaxation of a slab in our DFT code (56 atoms): 27 s on 16 vCPUs (AMD EPYC).", "rev-vdW-DF2 single point on a slab in our DFT code, with a search for lower electronic states, 3 runs (56 to 68 atoms): 19 to 280 s each on 16 vCPUs (AMD EPYC).", "r²SCAN+rVV10 single point on a slab in our DFT code, with a search for lower electronic states, 2 runs (56 to 68 atoms): 134 to 481 s each on 16 vCPUs (AMD EPYC, Intel Xeon).", "optB88-vdW single point on a slab in our DFT code, with a search for lower electronic states, 2 runs (56 to 68 atoms): 40 to 45 s each on 16 vCPUs (AMD EPYC).", "RPBE single point on a slab in our DFT code, with a search for lower electronic states, 2 runs (56 to 68 atoms): 31 to 65 s each on 16 vCPUs (AMD EPYC, Intel Xeon).", "searches for saddles and their ends with a learned potential, and not DFT (68 atoms): 19 s on one shared H100.", "rev-vdW-DF2 force constants of an adsorbate by finite differences in our DFT code, 2 runs (68 atoms): 676 to 918 s each on 16 vCPUs (Intel Xeon)."]}